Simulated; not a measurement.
{"formula": "BaCu2GeS4", "space_group": "P3_121", "property": "surface energy and band edges", "of": {"face": "(1 0 -1 0)", "terminations": ["half a plane of S, with Ge at 0.28 Å beneath it as cut", "half a plane of S, with S at 0.77 Å and Cu at 0.91 Å beneath it as cut"]}, "method": {"name": "r²SCAN on a slab, with HSE06 for the band edges that are marked so", "program": "dft", "known_error": "In our tests on ten faces, ionisation energies were on average 0.4 eV off in HSE06 and 0.8 in r²SCAN, and up to 1.1 and 1.7 too low (MgO), and seven faces' affinities 0.3 and 0.4 eV off on average, and up to 0.9 and 1.2; the surface energy is untested."}, "notes": ["The band edges are the crystal's own, and leave out the face's states in the gap, which either side may hold.", "The cut leaves half of one plane on each side, and a face that ends in a whole plane can have very different values.", "The cut breaks 6.2 Ba–S (3.16 to 3.25 Å), 4.2 Cu–S (2.33 to 2.36 Å) and 2.6 Ge–S (2.24 Å) bonds per nm², for the two new faces together.", "The slab's two sides differ, so its energy and stress are their means, and any pair of numbers is in the order of the terminations.", "The slab is bare and stoichiometric. A learned potential (PET-OMat) chose its cut and starting positions, from which r²SCAN relaxed it, with its middle held. A reconstruction may have been missed.", "The remaining notes are on the crystal's structure and ground state.", "A measured crystal that otherwise matches it is reported with a distortion to a lower symmetry, which the calculated one lacks.", "r²SCAN puts Cu's and Ag's filled d levels too high, so such a compound's gap is typically 0.6 to 1.1 eV too narrow, and can close."], "values": {"mean_surface_energy_J_per_m2": 0.58, "ionisation_energy_eV": [4.72, 4.85], "electron_affinity_eV": [3.27, 3.4], "ionisation_energy_hse06_eV": [5.32, 5.46], "electron_affinity_hse06_eV": [2.93, 3.08], "filled_surface_states_above_valence_top_eV": 0.16, "empty_surface_states_below_conduction_bottom_eV": 0.31, "mean_tensile_surface_stress_averaged_over_directions_N_per_m": 0.3, "outer_atoms_move_out_from_slab_middle_A": [{"S": 0.03}, {"S": -0.54}]}, "structure": {"cell": {"a": 6.229, "c": 15.446}, "sites": [["Ba", "3a", 0.4318, 0, "1/3"], ["Cu", "6c", 0.0684, 0.4218, 0.4221], ["Ge", "3b", 0.2886, 0, "5/6"], ["S", "6c", 0.0461, 0.5306, 0.0528], ["S", "6c", 0.0944, 0.7632, 0.498]], "relaxed_in": "r²SCAN", "starting_structure": "a measured one from the Crystallography Open Database", "slab": {"atoms": 144, "thickness_A": 16.2, "surface_cell": {"a": 6.23, "b": 30.89, "gamma": 90.0}}}, "ground_state": {"method": "r²SCAN", "program": "dft", "energy_above_hull_meV_per_atom": 0, "magnetic_order": "none"}, "notes_on_the_results": {"notes": ["Relaxing forms new S–S bonds of 2.13 Å.", "Another cut of this face gives 0.57 J/m², as the mean of its two sides.", "Another cut of this face gives 0.62 J/m².", "The remaining notes are on the crystal's structure and ground state.", "The crystal's relaxation began in space group P3_1 with 24 atoms in the primitive cell, and ended within 0.03 Å of the higher symmetry of space group P3_121."]}, "run_times": {"this_property": ["The learned potential PET-OMat, first guess at the structure, which DFT may not use (24 atoms): 10 s on 4 vCPUs (AMD EPYC).", "The learned potential PET-OMat, screening and relaxations of candidate slabs, 4 runs: from 86 s (at most 128 atoms, 1 face) to 7.3 min (at most 128 atoms, 13 faces) on 16 vCPUs (AMD EPYC), summing to 16 min.", "r²SCAN relaxation in a fixed cell, 10 runs (cell with vacuum): from 38 s (48 atoms, 6 k-points, 5 steps) to 6.0 min (144 atoms, 4 k-points, 7 steps) on 16 vCPUs (AMD EPYC), summing to 20 min.", "r²SCAN single point, 22 runs: from 20 s (72 atoms, 2 k-points, cell with vacuum) to 9.3 min (144 atoms, 18 k-points, cell with vacuum) on 16 vCPUs, summing to 42 min.", "r²SCAN single point, 4 runs: from 28 s (24 atoms, 40 k-points) to 42 s (48 atoms, 2 k-points, cell with vacuum) on 4 vCPUs (AMD EPYC), summing to 2.3 min.", "r²SCAN single point with band energies, 5 runs (cell with vacuum): from 2.5 min (72 atoms, 8 k-points, bands at 14 k-points) to 8.0 min (144 atoms, 5 k-points, bands at 11 k-points) on 16 vCPUs (AMD EPYC), summing to 22 min.", "r²SCAN single point with band energies (24 atoms, 36 k-points, bands at 1 k-point): 14 s on 4 vCPUs (AMD EPYC).", "HSE06 single point with band energies (24 atoms, 36 k-points, bands at 1 k-point): 1.9 min on 16 vCPUs (AMD EPYC).", "HSE06 single point, 4 runs (cell with vacuum): from 63 s (48 atoms, 2 k-points) to 9.1 min (96 atoms, 3 k-points) on 16 vCPUs (AMD EPYC), summing to 14 min.", "Together these used 31 vCPU-hours.", "These runs were for 5 cuts of its faces together."]}}